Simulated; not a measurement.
{"material": "Im-3m Mo(110) on P6₃/mmc Re(10-10)", "family": "joints between two conductors", "design": {"substrate": "Re", "film": "Mo", "fit": 1}, "method": "One abrupt interface between two stoichiometric slabs in vacuum, at 0 K, with the film strained to the substrate. Indices are on the axes of each space group's standard setting. Each crystal was relaxed beforehand in r²SCAN+rVV10 in VASP. The learned potential PET-MAD ranked its faces and endings, and with D3 chose the arrangement, and but for magnetic metals and some other magnets set the film's thinning and inner displacements and each slab's far face, which DFT holds as they are. r²SCAN+rVV10 in our DFT code (PAW, 480 eV, dipole correction) relaxed up to 6 Å on each side of the interface, and the same atoms of each slab alone, for up to three pairs of endings. The values are those of the pair with the highest work of separation less the cost of its two cuts, which is the potential's less what the bare slabs gain in DFT.", "check_against_measurements": {"summary": "The works were compared with published values for 30 pairs. The 6 pairs of solid elements, whose values rest on estimated surface energies, were 0.27 J/m² off (root mean square), but the 24 of a metal on a carbide, nitride or boride, mostly measured as liquid drops and then raised by 28% (the median by which the solid metals' calculated surface energies exceed their liquids' measured surface tensions), were 1.3 J/m² too high on average, and their differences hardly beat predicting none (1.15 against 1.26 J/m²). The work functions of 41 faces, nearly all of elements, were 0.31 eV off, and 0.11 eV too low on average. Works between other compounds, and the distance, are unchecked. About a fifth of the library was added after this comparison: most of its magnets, ordered alloys and semimetals, every crystal of over 24 atoms, and those with Pr, Nd or a noble gas.", "properties": {"work of separation": {"bar": "missed, with an error in a change of 1.18 J/m², against a bar of 0.45 and 1.44 for predicting no change", "least_change_taken_as_resolved": "1.45 J/m²"}, "contact potential": {"bar": "missed, with an error in a change of 0.41 eV, against a bar of 0.30 and 0.82 for predicting no change", "least_change_taken_as_resolved": "0.45 eV"}}}, "warnings": ["Nothing tests how far the two crystals would react in time, or whether this interface could be grown. Other faces, endings or oxygen contents can give very different values."], "substrate": {"formula": "Re", "space_group": "P6_3/mmc", "lattice_lengths_A": [2.751, 2.751, 4.448], "face": "(10-10)", "cells_in_the_ending": 1, "outer_planes_before_relaxing": "Re, Re at 0.8 Å, Re at 2.4 Å", "bare_work_function_eV": 4.81}, "film": {"formula": "Mo", "space_group": "Im-3m", "lattice_lengths_A": [3.149, 3.149, 3.149], "face": "(110)", "cells_in_the_ending": 1, "outer_planes_before_relaxing": "Mo, Mo at 2.2 Å", "note": "The lattice lengths are the unstrained crystal's, and the bare levels the strained film's.", "bare_work_function_eV": 4.72}, "fit": "7 cells of Mo(110) on 4 of Re(10-10), with [1-13] along [1-21-3], in 48.9 Å² and 82 atoms; the film is strained by +2.0% and −2.2% in the plane and +0.2% along its normal", "values": {"work_of_separation_J_per_m2": 5.66, "shortest_distance_across_A": 2.45, "contact_potential_eV": -0.09}, "standard_errors": {}, "definitions": {"work_of_separation_J_per_m2": "The energy to part the interface into two relaxed slabs, with the film still strained.", "shortest_distance_across_A": "The shortest distance between an atom of the substrate and one of the film.", "contact_potential_eV": "The film's work function less the substrate's, on the bare faces that join."}, "search": ["the learned potential PET-MAD, with D3's dispersion, relaxed 32 placings, and has a work of separation of 6.00 J/m² for this one", "Re ends, before relaxing and in one cell of its face, in Re, Re at 0.8 Å, Re at 2.4 Å"], "other_endings": [], "bonding": "shortest distance across 2.45 Å (Mo–Re, the film's atom first); contacts within 1.17 times their covalent radii and 0.7 Å of both atoms' shortest: Mo–Re 38.8 per nm² at 2.45–3.19 Å", "structure": {"cell_A": [[2.751, 4.448, 0.0], [-8.253, 4.448, 0.0], [0.0, 0.0, 38.4]], "symbols": "Re Re Re Re Re Re Re Re Re Re Re Re Re Re Re Re Re Re Re Re Re Re Re Re Re Re Re Re Re Re Re Re Re Re Re Re Re Re Re Re Mo Mo Mo Mo Mo Mo Mo Mo Mo Mo Mo Mo Mo Mo Mo Mo Mo Mo Mo Mo Mo Mo Mo Mo Mo Mo Mo Mo Mo Mo Mo Mo Mo Mo Mo Mo Mo Mo Mo Mo Mo Mo", "substrate_atoms": 40, "positions_from_the_learned_potential_A": [[-5.5, 3.33, 7.58], [-4.13, 5.56, 8.23], [-4.13, 7.78, 9.81], [-5.5, 5.56, 10.62], [-5.5, 3.34, 12.23], [-4.12, 5.55, 13.0], [-4.11, 7.77, 14.58], [-5.5, 5.55, 15.35], [-5.56, 3.26, 17.11], [-4.19, 5.45, 17.67], [-2.75, 3.33, 7.58], [-1.38, 5.56, 8.23], [-4.13, 3.33, 9.81], [-2.75, 5.56, 10.62], [-2.75, 3.34, 12.23], [-1.37, 5.56, 13.01], [-4.14, 3.33, 14.64], [-2.75, 5.57, 15.37], [-2.75, 3.34, 16.97], [-1.37, 5.56, 17.72], [-5.5, 7.78, 7.58], [-6.88, 5.56, 8.23], [1.37, 3.33, 9.81], [0.0, 1.11, 10.62], [-5.5, 7.78, 12.23], [-6.88, 5.56, 12.99], [1.36, 3.35, 14.58], [0.01, 1.13, 15.35], [-5.5, 7.78, 16.87], [-6.87, 5.56, 17.66], [0.0, 3.33, 7.58], [-1.38, 1.11, 8.23], [-1.38, 3.33, 9.81], [0.0, 5.56, 10.62], [-0.0, 3.34, 12.23], [-1.38, 1.13, 13.0], [-1.36, 3.34, 14.64], [0.0, 5.55, 15.37], [0.05, 3.41, 17.1], [-1.31, 1.23, 17.67], [-1.37, 5.56, 30.82], [-1.57, 3.97, 28.68], [-1.37, 5.56, 26.45], [-1.56, 3.96, 24.24], [-1.37, 5.56, 22.03], [-1.59, 3.88, 19.71], [-3.34, 7.47, 30.82], [-3.53, 5.88, 28.68], [-3.34, 7.47, 26.45], [-3.53, 5.89, 24.23], [-3.34, 7.51, 22.02], [-3.42, 6.02, 19.92], [-3.73, 4.29, 30.82], [-3.93, 2.7, 28.68], [-3.73, 4.29, 26.45], [-3.93, 2.71, 24.24], [-3.7, 4.3, 22.02], [-3.9, 2.8, 19.7], [0.2, 0.48, 30.82], [-5.5, 7.78, 28.68], [0.2, 0.48, 26.45], [-5.5, 7.78, 24.23], [0.2, 0.46, 22.0], [-5.5, 7.79, 19.51], [-5.7, 6.2, 30.82], [-5.89, 4.61, 28.68], [-5.69, 6.2, 26.45], [-5.89, 4.62, 24.23], [-5.69, 6.22, 22.0], [-5.85, 4.64, 19.85], [-1.77, 2.38, 30.82], [0.79, 5.24, 28.68], [-1.76, 2.39, 26.45], [0.79, 5.24, 24.23], [-1.8, 2.37, 22.02], [0.68, 5.1, 19.93], [0.59, 3.66, 30.82], [0.4, 2.06, 28.68], [0.59, 3.66, 26.45], [0.39, 2.06, 24.23], [0.6, 3.62, 22.02], [0.35, 2.03, 19.85]], "relaxed_positions_A": [[-5.5, 3.33, 7.58], [-4.13, 5.56, 8.23], [-4.13, 7.78, 9.81], [-5.5, 5.56, 10.62], [-5.5, 3.34, 12.23], [-4.13, 5.55, 13.01], [-4.11, 7.77, 14.6], [-5.5, 5.54, 15.35], [-5.56, 3.26, 17.09], [-4.19, 5.45, 17.68], [-2.75, 3.33, 7.58], [-1.38, 5.56, 8.23], [-4.13, 3.33, 9.81], [-2.75, 5.56, 10.62], [-2.75, 3.34, 12.23], [-1.38, 5.56, 13.01], [-4.13, 3.34, 14.66], [-2.74, 5.57, 15.37], [-2.75, 3.34, 17.0], [-1.37, 5.56, 17.74], [-5.5, 7.78, 7.58], [-6.88, 5.56, 8.23], [1.37, 3.33, 9.81], [0.0, 1.11, 10.62], [-5.5, 7.78, 12.23], [-6.88, 5.56, 13.0], [1.36, 3.34, 14.6], [0.0, 1.13, 15.35], [-5.5, 7.78, 16.88], [-6.88, 5.56, 17.69], [0.0, 3.33, 7.58], [-1.38, 1.11, 8.23], [-1.38, 3.33, 9.81], [0.0, 5.56, 10.62], [0.0, 3.34, 12.23], [-1.38, 1.13, 13.01], [-1.37, 3.34, 14.66], [-0.01, 5.55, 15.37], [0.06, 3.41, 17.09], [-1.31, 1.22, 17.68], [-1.38, 5.56, 30.85], [-1.57, 3.97, 28.71], [-1.37, 5.56, 26.49], [-1.57, 3.96, 24.26], [-1.37, 5.56, 22.06], [-1.59, 3.86, 19.71], [-3.34, 7.46, 30.85], [-3.53, 5.87, 28.71], [-3.34, 7.47, 26.49], [-3.53, 5.88, 24.26], [-3.35, 7.5, 22.04], [-3.42, 6.02, 19.93], [-3.73, 4.29, 30.85], [-3.93, 2.7, 28.71], [-3.73, 4.29, 26.49], [-3.93, 2.71, 24.26], [-3.7, 4.3, 22.04], [-3.91, 2.81, 19.71], [0.2, 0.48, 30.85], [-5.5, 7.78, 28.71], [0.2, 0.48, 26.49], [-5.5, 7.78, 24.26], [0.2, 0.46, 22.03], [-5.5, 7.78, 19.51], [-5.7, 6.19, 30.85], [-5.89, 4.6, 28.71], [-5.7, 6.2, 26.49], [-5.89, 4.61, 24.26], [-5.69, 6.21, 22.03], [-5.84, 4.62, 19.84], [-1.77, 2.38, 30.85], [0.79, 5.24, 28.71], [-1.77, 2.38, 26.49], [0.79, 5.24, 24.26], [-1.79, 2.37, 22.04], [0.67, 5.1, 19.93], [0.59, 3.65, 30.85], [0.4, 2.06, 28.71], [0.59, 3.65, 26.49], [0.4, 2.06, 24.26], [0.6, 3.62, 22.04], [0.34, 2.05, 19.84]], "largest_force_eV_per_A": 0.034}, "run_times": ["structure search with the learned potential PET-MAD and D3 (82 atoms): 96 s on 16 vCPUs (AMD EPYC).", "r²SCAN+rVV10 relaxation of a slab in our DFT code, 3 runs (40 to 82 atoms): 21 to 172 s each on 16 vCPUs (AMD EPYC).", "r²SCAN+rVV10 single point of a slab in our DFT code, 3 runs (40 to 82 atoms): 15 to 150 s each on 16 vCPUs (AMD EPYC)."]}